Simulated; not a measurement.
{"formula": "CsLiAc2Se4", "space_group": "Cmcm", "property": "orbital make-up of the electronic states", "method": {"name": "r²SCAN+rVV10, with Löwdin's projections of the states", "program": "our DFT code", "known_error": "In our tests on 61 crystals, our DFT code and VASP agreed within 0.05 eV on a centre and 1 point on a share nine times in ten, but another choice of orbitals often changes a share by 10 to 60% of itself, and typically moves a centre by 0.1 eV, or by 0.3 for an early metal's d and 0.7 for a metal's p."}, "notes": ["Our DFT code projects the states on free atoms' orbitals, made orthogonal by Löwdin's method, and our own script averages over energy, so counts and shares are approximate.", "A shell's centre is the mean energy of the middle 80% of its filled states, over all its element's atoms, and its marks are the means around their 10% and 90% points. Its count includes its share of the bonds, so a formally empty shell has one too.", "Energies are from the valence-band top, and states are counted down to −12 eV, or −17 for Cs 5p, Ac 6d and Se 4p. A shell may have gaps between its marks, so its centre is a mean and needn't be a level. Weight in a distant band can pull a mark far out, and the centre too.", "The shares of the highest filled and the lowest empty state are means over any states that are degenerate with them. Those within 0.3 eV can differ, since a flatter band nearby can outweigh that state.", "The rest of the states lies in shells that aren't named, such as most elements' outer s, or in no orbital, as between the atoms. Most metals' empty p shells aren't projected on, so their neighbours' counts and shares take in part of that weight.", "The empty d shell of Cs isn't projected on, so the other atoms' shares take in part of that weight.", "The d shell of Ac is wide enough to take in part of the neighbours' states, so its weight in the filled states can be too high.", "The f shell of Ac is empty in the free atom, so its count is mixed in from other states, and its weight in the filled states depends much on the projection.", "r²SCAN puts the empty f levels of Ac too low, so their share of the lowest empty states can be too high.", "These states are calculated without spin–orbit coupling, which would split Cs 5p and Se 4p.", "The remaining notes are on the crystal's structure and ground state.", "The gap in r²SCAN+rVV10 is typically 20 to 30% too narrow, by our tests."], "values": {"filled_shells": {"Cs 5p": {"electrons_per_atom": 6.0, "centre_eV": -7.35, "lower_mark_eV": -7.5, "upper_mark_eV": -7.3}, "Ac 6d": {"electrons_per_atom": 1.8, "centre_eV": null, "lower_mark_eV": null, "upper_mark_eV": -0.8}, "Ac 5f": {"electrons_per_atom": 0.5, "centre_eV": -1.86, "lower_mark_eV": -10.5, "upper_mark_eV": -0.3}, "Se 4p": {"electrons_per_atom": 4.8, "centre_eV": -1.12, "lower_mark_eV": -2.2, "upper_mark_eV": -0.3}}, "shares_within_0.3_eV_of_the_valence_band_top_percent": {"Se 4p": 89, "Ac 5f": 5, "Ac 6d": 2, "the rest": 3}, "shares_within_0.3_eV_of_the_conduction_band_bottom_percent": {"Ac 6d": 79, "Se 4p": 7, "Ac 5f": 4, "the rest": 10}, "shares_of_the_highest_filled_state_percent": {"Se 4p": 91, "Ac 5f": 5, "the rest": 3}, "shares_of_the_lowest_empty_state_percent": {"Ac 6d": 80, "Se 4p": 5, "Ac 5f": 2, "the rest": 13}}, "structure": {"cell": {"a": 4.532, "b": 15.237, "c": 15.44}, "sites": [["Cs", "4c", 0, 0.1057, 0.25], ["Li", "4c", 0, 0.8321, 0.25], ["Ac", "8f", 0, 0.3661, 0.0595], ["Se", "4a", 0, 0, 0], ["Se", "4c", 0, 0.4182, 0.25], ["Se", "8f", 0, 0.2603, 0.6112]], "relaxed_in": "r²SCAN+rVV10", "starting_structure": "a calculated one from the Alexandria database"}, "ground_state": {"method": "r²SCAN+rVV10", "program": "our DFT code", "energy_above_hull_meV_per_atom": 2, "magnetic_order": "none"}, "notes_on_the_results": {"notes": ["Part of Ac 6d lies far down, among the s bands, which pull its lower mark down to −11.2 eV, and can pull its centre too, which comes out at −2.72 eV, so neither is given as a value.", "The highest energy at which Cs 5p holds most of the states is −7.17 eV, and the next band begins 4.50 eV above that."]}, "run_times": {"this_property": ["Our DFT code, r²SCAN+rVV10 single point with density of states (16 atoms, 108 k-points, 676-point k-mesh for the density of states): 94 s on 16 vCPUs (Intel Xeon)."]}}